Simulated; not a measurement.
{"property": "core-level binding energies and their shifts (XPS)", "surface": "bare β-Ga₂O₃(010)", "species": "What this step leaves on the surface.", "step": "Dissociative adsorption, on bare β-Ga₂O₃(010): MoO₂Cl₂ dissociates at its bond to Cl", "equation": "MoO₂Cl₂ → MoO₂Cl* + Cl*", "notation": "A star marks what is bound to the surface.", "molecules": ["MoO₂Cl₂, dichlorodioxomolybdenum"], "structure_from": "r²SCAN+rVV10 in our DFT code relaxed it, after a search with a learned potential. In that functional the step's energy is -4.66 eV, where a negative one is downhill. That doesn't show that the step occurs, and the product may have lower forms.", "series": ["Core levels after a step on several surfaces: MoO₂Cl₂ dissociates at its bond to Cl, changing the surface"], "slab": "The slab was cut from the bulk crystal, with 6 planes, of which the lowest 2 are held. Its back is bare and relaxed. Here its cell has 48 Ga, 74 O, Mo and 2 Cl in all, on 1.37 nm², which makes 0.73 of the added species per nm². The clean face is metastable, as a rearranged form of a slab of 120 atoms lies about 1.2 eV lower in r²SCAN+rVV10.", "definition": "A binding energy is the energy that takes one electron out of that atom's core shell, with the other electrons relaxed and the nuclei held, as in the main line of an X-ray photoelectron spectrum (XPS). It counts from the clean face's vacuum level, with the substrate's own lines held where they are on the clean face, as spectra are aligned in practice. A measured spectrum counts from the sample's Fermi level, and so lies several eV lower, so it's the distances between the lines here, the substrate's included, that compare with one. A shift is this line less the other, so that a positive one is a higher binding energy. Its initial-state part is the change in the depth of the shell's Kohn–Sham level without a hole, and its final-state part is the rest, which is negative where the hole is better screened. Satellites, multiplets and vibrations are left out.", "method": "Plane-wave PAW DFT in VASP 6.6.1, in r²SCAN, HSE06 and PBEsol, all on that one structure, with a cutoff of 450 eV, real-space projectors, Gaussian smearing of 0.05 eV, the Γ point, and the Coulomb kernel cut off across the vacuum. The PAW files are Ga_d, O, Mo_sv and Cl_GW. Each energy is the difference of two self-consistent total energies, with and without the hole (ΔSCF). The hole is spherical and has no spin, and the rest of the core is frozen. The runs have no spin. The electron leaves the slab. Our own classical correction turns the thin slab, with a hole in every cell, into a thick solid with one hole. It treats the hole as a charge in a layered dielectric (after Komsa and Pasquarello, Phys. Rev. Lett. 110, 095505, 2013), whose permittivity is the slab's own answer to a field in r²SCAN. With a hole the bands' fillings are held, with few or no empty bands, so VASP's warnings of too few bands and of their order are expected. The energy is minimised until a step gains under 3 meV, or for at most 16 steps (twice, if those still gain over 30), in PBEsol from the ground state's orbitals, and then in each other functional from the last one's. That aims at the state which grows out of the ground state, though where the hole pulls an empty level down, electrons can drift into it. Charges are Bader's, from critic2, and count the hole's own. They're only a rough guide to a shift, since a hole makes its atom's basin swell, and the border between two atoms of one element moves easily. So a species' gain of Bader electrons overstates what the hole draws from the slab, most of all where its atom is bonded to the surface. A bond here is a distance within about 0.4 Å of the sum of two covalent radii.", "scale": "", "known_errors": "Our lab check was on OH, water and small molecules on oxides, half of them on TiO₂. r²SCAN missed 14 measured shifts between two lines of one element in one sample by 0.30 eV on average, or 11% of their mean size (HSE06 by 0.31 eV and PBEsol by 0.29 eV), and by 1.1 at most, and had the right sign in 14 of the 14 of 0.2 eV or more. It missed 4 distances between lines of unlike elements by 0.34 eV on average, or 0.16% (HSE06 by 0.26 eV and PBEsol by 0.53 eV), and by 0.5 at most. That met our own marks. It had no case like this one, with such a species on this sort of substrate, so these values' errors may be larger. A transition metal's own line in a compound is less sure: r²SCAN missed 6 measured shifts of Ti, Cr, Fe and Co between gases by 0.45 eV on average, or 18% (HSE06 by 0.30 eV). The scale of Mo and Ga is set in a metallic crystal, and carries over to other materials less well. On such scales r²SCAN's binding energies of gases were off from measurements by -0.1 to +0.1 eV for Sn, -1.2 to -0.3 eV for Ti, -1.1 to -0.3 eV for Cr, +0.3 to +0.4 eV for Fe and +0.2 to +0.9 eV for Co (at most 0.3%), and no other element was tested. A distance between such a line and another element's has that error too, and shifts between like compounds should be surer. On the molecules by which we chose the PAW files, r²SCAN's shifts differed on average from those of all-electron PySCF, whose whole core relaxes, by 0.17 eV for Mo (3%; 4 molecules; 0.04 eV in the final-state part alone), 0.09 eV for Cl (3%; 7 molecules; 0.03 eV in the final-state part alone), 0.03 eV for O (2%; 8 molecules; 0.05 eV in the final-state part alone) and 0.04 eV for Ga (2%; 4 molecules; 0.29 eV in the final-state part alone). In tests on a few insulators and semiconductors, a line moved by 0.03 eV on average and 0.16 at most with the holes twice as far apart, at the same coverage (21 holes, in PBEsol); by 0.03 eV on average and 0.10 at most with a thicker slab (9 holes, in PBEsol); by 0.01 eV on average and 0.08 at most with a finer k-mesh (15 holes, in PBEsol); by 0.03 eV on average and 0.13 at most with a cutoff of 600 eV and exact projectors (9 holes, in r²SCAN). Between our thin slabs of one compound, the distance of the substrate's own lines from each other varies by up to about 0.4 eV (0.7 in SrTiO₃). No shift of a surface species from a free molecule was checked against measurements, and such a one also has the error of the face's vacuum level. The lines are for this coverage, and include the field of the species in the other cells. In three PBEsol tests outside metals, a quarter of the coverage moved a line by 0.14 to 0.37 eV, or 14 to 27% of the species' change to the vacuum level. A line also depends on its structure: bonds 0.02 Å shorter moved one molecule's Hf 4f by 0.22 eV.", "doubts_on_the_structure": ["Each line's atom is described by its bonds in the structure that was used."], "not_calculated": "The lines of 1 further sort of atom in or beside the species.", "substrate": {"about": "Its own lines are of a hole on one atom near the clean slab's middle, which is only 4 Å under its outermost atoms, moved by their initial-state shifts to the mean of that element's atoms there.", "binding_energy_eV": {"Ga 2p3/2": {"r²SCAN": 1123.11, "HSE06": 1123.21, "PBEsol": 1122.89}, "O 1s": {"r²SCAN": 536.34, "HSE06": 536.29, "PBEsol": 536.42}}, "standard_deviation_of_those_atoms'_levels_in_r²SCAN_eV": {"Ga": 0.11, "O": 0.21}, "electronic_permittivity_in_the_slab's_middle_in_r²SCAN": 3.9, "change_of_the_vacuum_level_from_the_clean_face's_in_r²SCAN_eV": 0.15}, "lines": [{"line": "Mo 3d5/2", "atom": "Mo1", "which_is": "Mo in ClMoO2, bonded to 2 O and Cl, and to 2 O of the surface", "atoms_like_it_with_itself": 1, "bond_lengths_ang": {"O": [1.67, 1.78], "Cl": [2.63], "surface O": [1.84, 1.94]}, "height_over_the_clean_face's_outermost_heavy_atom_ang": 1.4, "doubt": "Its energy was slow to settle, probably as electrons drifted into a level that the hole pulls down. So every functional's value may include some or all of that transfer, and a measured line may be split, or lie higher. The functionals differ by over 1 eV, which is far more than usual.", "binding_energy_eV": {"r²SCAN": 238.43, "HSE06": 239.36, "PBEsol": 237.93}, "shifts": [{"from": "free MoO2Cl2's Mo bonded to 2 O and 2 Cl", "eV": {"r²SCAN": -1.19, "HSE06": -0.91, "PBEsol": -1.21}, "initial-state_part_in_r²SCAN_eV": 0.71, "final-state_part_in_r²SCAN_eV": -1.9}], "in_r²SCAN": {"bader_charge_without_and_with_the_hole_e": [2.66, 2.33], "species'_gain_of_bader_electrons_with_the_hole": 0.76, "correction_for_the_hole's_images_already_included_eV": 2.28}}, {"line": "Cl 2p3/2", "atom": "Cl2", "which_is": "Cl, bonded to 2 Ga of the surface", "atoms_like_it_with_itself": 1, "bond_lengths_ang": {"surface Ga": [2.29, 2.4]}, "height_over_the_clean_face's_outermost_heavy_atom_ang": 1.6, "binding_energy_eV": {"r²SCAN": 205.45, "HSE06": 205.47, "PBEsol": 205.41}, "shifts": [{"from": "free MoO2Cl2's Cl bonded to Mo", "eV": {"r²SCAN": -1.1, "HSE06": -1.12, "PBEsol": -1.16}, "initial-state_part_in_r²SCAN_eV": 0.13, "final-state_part_in_r²SCAN_eV": -1.23}], "in_r²SCAN": {"bader_charge_without_and_with_the_hole_e": [-0.55, 0.09], "species'_gain_of_bader_electrons_with_the_hole": 0.32, "correction_for_the_hole's_images_already_included_eV": 2.33}}, {"line": "O 1s", "atom": "O3", "which_is": "O in ClMoO2, bonded to Mo, and to Ga of the surface", "atoms_like_it_with_itself": 1, "bond_lengths_ang": {"Mo": [1.78], "surface Ga": [1.89]}, "height_over_the_clean_face's_outermost_heavy_atom_ang": 1.4, "binding_energy_eV": {"r²SCAN": 536.94, "HSE06": 537.02, "PBEsol": 536.99}, "shifts": [{"from": "the substrate's own line", "eV": {"r²SCAN": 0.6, "HSE06": 0.73, "PBEsol": 0.56}, "initial-state_part_in_r²SCAN_eV": 1.09, "final-state_part_in_r²SCAN_eV": -0.49}, {"from": "free MoO2Cl2's O bonded to Mo", "eV": {"r²SCAN": -1.45, "HSE06": -1.42, "PBEsol": -1.48}, "initial-state_part_in_r²SCAN_eV": -0.08, "final-state_part_in_r²SCAN_eV": -1.37}], "in_r²SCAN": {"bader_charge_without_and_with_the_hole_e": [-1.0, -0.66], "species'_gain_of_bader_electrons_with_the_hole": 0.47, "correction_for_the_hole's_images_already_included_eV": 2.33}}, {"line": "Cl 2p3/2", "atom": "Cl4", "which_is": "Cl in ClMoO2, bonded to Mo, and to Ga of the surface", "atoms_like_it_with_itself": 1, "bond_lengths_ang": {"Mo": [2.63], "surface Ga": [2.26]}, "height_over_the_clean_face's_outermost_heavy_atom_ang": 2.1, "binding_energy_eV": {"r²SCAN": 205.11, "HSE06": 205.18, "PBEsol": 205.1}, "shifts": [{"from": "free MoO2Cl2's Cl bonded to Mo", "eV": {"r²SCAN": -1.44, "HSE06": -1.41, "PBEsol": -1.47}, "initial-state_part_in_r²SCAN_eV": -0.22, "final-state_part_in_r²SCAN_eV": -1.22}], "in_r²SCAN": {"bader_charge_without_and_with_the_hole_e": [-0.56, 0.08], "species'_gain_of_bader_electrons_with_the_hole": 0.34, "correction_for_the_hole's_images_already_included_eV": 2.4}}, {"line": "O 1s", "atom": "O5", "which_is": "O in ClMoO2, bonded to Mo", "atoms_like_it_with_itself": 1, "bond_lengths_ang": {"Mo": [1.67]}, "height_over_the_clean_face's_outermost_heavy_atom_ang": 2.9, "doubt": "Its energy was slow to settle, probably as electrons drifted into a level that the hole pulls down. So every functional's value may include some or all of that transfer, and a measured line may be split, or lie higher. ", "binding_energy_eV": {"r²SCAN": 537.35, "HSE06": 537.54, "PBEsol": 537.34}, "shifts": [{"from": "the substrate's own line", "eV": {"r²SCAN": 1.01, "HSE06": 1.25, "PBEsol": 0.92}, "initial-state_part_in_r²SCAN_eV": 1.54, "final-state_part_in_r²SCAN_eV": -0.53}, {"from": "free MoO2Cl2's O bonded to Mo", "eV": {"r²SCAN": -1.04, "HSE06": -0.9, "PBEsol": -1.12}, "initial-state_part_in_r²SCAN_eV": 0.37, "final-state_part_in_r²SCAN_eV": -1.41}], "in_r²SCAN": {"bader_charge_without_and_with_the_hole_e": [-0.75, -0.48], "species'_gain_of_bader_electrons_with_the_hole": 0.49, "correction_for_the_hole's_images_already_included_eV": 2.37}}, {"line": "Ga 2p3/2", "atom": "Ga6", "which_is": "surface Ga bonded to 3 O, and to O of the species", "atoms_like_it_with_itself": 1, "bond_lengths_ang": {"O": [1.76, 1.84, 1.92], "species O": [1.89]}, "height_over_the_clean_face's_outermost_heavy_atom_ang": -0.1, "binding_energy_eV": {"r²SCAN": 1122.96, "HSE06": 1123.05, "PBEsol": 1122.79}, "shifts": [{"from": "the substrate's own line", "eV": {"r²SCAN": -0.15, "HSE06": -0.16, "PBEsol": -0.1}, "initial-state_part_in_r²SCAN_eV": -0.11, "final-state_part_in_r²SCAN_eV": -0.04}], "in_r²SCAN": {"bader_charge_without_and_with_the_hole_e": [1.88, 2.29], "correction_for_the_hole's_images_already_included_eV": 2.19}}, {"line": "O 1s", "atom": "O7", "which_is": "surface O bonded to 2 Ga, and to Mo of the species", "atoms_like_it_with_itself": 1, "bond_lengths_ang": {"Ga": [1.9, 2.12], "species Mo": [1.94]}, "height_over_the_clean_face's_outermost_heavy_atom_ang": 0.1, "binding_energy_eV": {"r²SCAN": 537.39, "HSE06": 537.42, "PBEsol": 537.42}, "shifts": [{"from": "the substrate's own line", "eV": {"r²SCAN": 1.05, "HSE06": 1.13, "PBEsol": 0.99}, "initial-state_part_in_r²SCAN_eV": 1.42, "final-state_part_in_r²SCAN_eV": -0.37}], "in_r²SCAN": {"bader_charge_without_and_with_the_hole_e": [-1.19, -0.76], "correction_for_the_hole's_images_already_included_eV": 2.26}}, {"line": "Ga 2p3/2", "atom": "Ga8", "which_is": "surface Ga bonded to 3 O, and to Cl of the species", "atoms_like_it_with_itself": 1, "bond_lengths_ang": {"O": [1.75, 1.87, 1.92], "species Cl": [2.26]}, "height_over_the_clean_face's_outermost_heavy_atom_ang": 0.1, "binding_energy_eV": {"r²SCAN": 1123.22, "HSE06": 1123.32, "PBEsol": 1123.01}, "shifts": [{"from": "the substrate's own line", "eV": {"r²SCAN": 0.11, "HSE06": 0.1, "PBEsol": 0.12}, "initial-state_part_in_r²SCAN_eV": 0.19, "final-state_part_in_r²SCAN_eV": -0.08}], "in_r²SCAN": {"bader_charge_without_and_with_the_hole_e": [1.8, 2.16], "correction_for_the_hole's_images_already_included_eV": 2.24}}, {"line": "Ga 2p3/2", "atom": "Ga9", "which_is": "surface Ga bonded to 3 O, and to Cl of the species", "atoms_like_it_with_itself": 2, "bond_lengths_ang": {"O": [1.79, 1.82, 1.86], "species Cl": [2.4]}, "height_over_the_clean_face's_outermost_heavy_atom_ang": -0.1, "binding_energy_eV": {"r²SCAN": 1123.77, "HSE06": 1123.89, "PBEsol": 1123.54}, "shifts": [{"from": "the substrate's own line", "eV": {"r²SCAN": 0.66, "HSE06": 0.67, "PBEsol": 0.65}, "initial-state_part_in_r²SCAN_eV": 0.77, "final-state_part_in_r²SCAN_eV": -0.11}], "in_r²SCAN": {"bader_charge_without_and_with_the_hole_e": [1.82, 2.17], "range_of_the_like_atoms'_initial-state_shifts_from_this_one_eV": [0.0, 0.29], "correction_for_the_hole's_images_already_included_eV": 2.19}}, {"line": "O 1s", "atom": "O10", "which_is": "surface O bonded to Ga, and to Mo of the species", "atoms_like_it_with_itself": 1, "bond_lengths_ang": {"Ga": [1.85], "species Mo": [1.84]}, "height_over_the_clean_face's_outermost_heavy_atom_ang": 0.4, "binding_energy_eV": {"r²SCAN": 537.02, "HSE06": 537.08, "PBEsol": 537.07}, "shifts": [{"from": "the substrate's own line", "eV": {"r²SCAN": 0.68, "HSE06": 0.79, "PBEsol": 0.64}, "initial-state_part_in_r²SCAN_eV": 1.13, "final-state_part_in_r²SCAN_eV": -0.45}], "in_r²SCAN": {"bader_charge_without_and_with_the_hole_e": [-1.13, -0.72], "correction_for_the_hole's_images_already_included_eV": 2.28}}], "agreement_of_the_functionals": {"shifts_whose_sign_they_agree_on": 12, "shifts_whose_sign_they_disagree_on": 0, "their_mean_span": "0.13 eV, or 15% of the shifts' mean size"}, "clean_face's_top_atoms'_binding_energies_in_r²SCAN_eV": ["O bonded to 2 Ga, 0.0 Å deep: 535.48", "Ga bonded to 3 O, 0.4 Å deep: 1123.61", "O bonded to 3 Ga, 0.0 Å deep: 536.66", "Ga bonded to 4 O, 0.4 Å deep: 1123.31", "Ga bonded to 6 O, 1.5 Å deep: 1123.10", "O bonded to 4 Ga, 1.7 Å deep: 536.50", "Ga bonded to 4 O, 1.5 Å deep: 1122.93", "O bonded to 3 Ga, 1.7 Å deep: 536.18"], "structure": {"about": "In Å, with z along the outward normal. The atoms with lines are numbered, and the rest of the species and the slab's nearest atoms follow.", "cell_ang": [[11.595, 0.0, 0.0], [-2.913, 11.854, 0.0], [0.0, 0.0, 21.0]], "atoms": ["Mo1 0.00 0.00 0.00", "Cl2 4.28 1.51 0.16", "O3 0.29 1.76 0.01", "Cl4 -2.36 0.94 0.70", "O5 0.47 -0.65 1.46", "Ga6 0.12 2.83 -1.54", "O7 1.41 -0.35 -1.29", "Ga8 -3.45 1.04 -1.29", "Ga9 5.63 2.61 -1.51", "O10 -1.13 -1.05 -1.00", "O -4.42 -0.42 -1.48", "O 1.61 3.75 -1.60", "O 4.35 3.87 -1.55", "O 7.43 2.82 -1.30", "O -1.47 3.76 -1.49", "Ga -1.38 -2.71 -1.79", "O 5.67 1.50 -2.99", "O -2.60 1.47 -2.90", "Ga 3.17 0.35 -1.46", "O 0.07 1.51 -2.94", "Ga 0.33 -0.37 -3.11", "O 0.10 -2.29 -2.98", "Ga -2.92 3.36 -2.89", "O 2.99 1.45 -2.92", "O 4.46 -0.89 -1.53", "O -2.65 -2.44 -3.12", "Ga 0.09 2.52 -4.55", "Ga -5.56 -0.44 -2.90", "Ga 5.86 2.51 -4.55", "Ga 2.83 3.46 -2.92", "O -0.04 5.48 -3.19", "Ga -1.33 5.59 -1.83", "O 1.49 -0.41 -4.55", "Ga 4.49 5.67 -1.87"]}, "run_times": ["the ground state of a slab in VASP, in PBEsol and then r²SCAN and then HSE06, with its answer to a field (125 atoms): 2,246 s on 16 vCPUs (AMD EPYC).", "a core hole of a slab in VASP, in PBEsol and then r²SCAN and then HSE06, 10 runs (125 atoms): 1,596 to 3,763 s each on 16 vCPUs (AMD EPYC, Intel Xeon)."]}